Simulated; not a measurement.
{"series": "Wet etching by H₂O₂, as an oxidant, with 1 further water molecule: Si–SiH₃, with H or OH on the centre", "what_changes": "the number of OH groups on the centre", "about": "These values are gathered from the members' own records, and the series may have further members that aren't given here. A pair of members is compared in the methods that have both. The methods disagree on it if two put it in opposite orders, each by more than any stated margin, and it's otherwise too close to tell if one is within that margin. Signs are counted likewise. A percentage is null where the mean size is within the margin. Agreement between methods doesn't show that they're right.", "quantities": [{"quantity": "the free-energy barrier at 25 °C, in kJ/mol, as the largest rise from the separate reactants, their complex or an intermediate", "methods_and_checks": ["Each cluster is a free molecule, whose name gives the bond that breaks after a dash, or as atoms 1 and 2 of its SMILES, and one step's rate isn't a film's etch rate. The functionals' values are def2-TZVPD single points by PySCF 2.15.1, in SMD water unless another continuum is named, on B3LYP-D4's structures, which a learned potential proposed, and with B3LYP-D4's vibrations. Any CCSD(T) is Psi4 1.11's DLPNO, with MP2's correction to the basis limit and ωB97M-V's solvation. The separate reactants are the cluster alone, and the etchant with its waters, each at 1 mol/L but for water, which is pure. Every method's barrier is along the path whose top is the lowest found by ωB97M-V, though it may start from a minimum beside that path, and every method's highest free energy is on that same path, which needn't be the lowest by the other methods. These calculations missed their check against measurements. ωB97M-V's barriers are 13 kJ/mol (17%) off on average for molecules in water, and order 49 of 53 clearly different pairs rightly, but its differences are about as far off as the measured ones are large. Against films' etch rates it's 27 kJ/mol (30%) off for Si, Ge and their compounds, and 44 (54%) too low for metals' oxides. It orders only 24 of 35 clear pairs of films rightly, and wrongly makes nitride faster than silica in dilute HF, and Ge slower than Si in H₂O₂.", "In our oxidations by peroxides, ωB97M-V is on average 14 kJ/mol (about 12% of the barrier) above CCSD(T) at 100 highest saddles whose O–O is over 1.7 Å, by up to 49, but on average level with it at 292 shorter ones. So a barrier with a long O–O is probably too high, and its choice between two mechanisms with unlike O–O lengths is unreliable.", "The products' complex is the lowest oxidised form that was found, which may lie further steps beyond the last saddle."], "members": [{"member": "SiH₃–SiH₃", "note": "Oxidation in one step.", "ωB97M-V": 135.2, "PBE0-D3(BJ)": 130.7, "r²SCAN-D4": 113.5, "LC-ωPBE-D3(BJ)": 150.0, "CCSD(T)": 145.1, "ωB97M-V in C-PCM": 143.9}, {"member": "Si(OH)₃–SiH₃", "note": "Oxidation in several steps.", "ωB97M-V": 107.7, "PBE0-D3(BJ)": 106.1, "LC-ωPBE-D3(BJ)": 117.3, "CCSD(T)": 115.7, "ωB97M-V in C-PCM": 111.7}]}, {"quantity": "the path's highest free energy above the separate reactants at 25 °C, in kJ/mol", "methods_and_checks": ["Each cluster is a free molecule, whose name gives the bond that breaks after a dash, or as atoms 1 and 2 of its SMILES, and one step's rate isn't a film's etch rate. The functionals' values are def2-TZVPD single points by PySCF 2.15.1, in SMD water unless another continuum is named, on B3LYP-D4's structures, which a learned potential proposed, and with B3LYP-D4's vibrations. Any CCSD(T) is Psi4 1.11's DLPNO, with MP2's correction to the basis limit and ωB97M-V's solvation. The separate reactants are the cluster alone, and the etchant with its waters, each at 1 mol/L but for water, which is pure. Every method's barrier is along the path whose top is the lowest found by ωB97M-V, though it may start from a minimum beside that path, and every method's highest free energy is on that same path, which needn't be the lowest by the other methods. These calculations missed their check against measurements. ωB97M-V's barriers are 13 kJ/mol (17%) off on average for molecules in water, and order 49 of 53 clearly different pairs rightly, but its differences are about as far off as the measured ones are large. Against films' etch rates it's 27 kJ/mol (30%) off for Si, Ge and their compounds, and 44 (54%) too low for metals' oxides. It orders only 24 of 35 clear pairs of films rightly, and wrongly makes nitride faster than silica in dilute HF, and Ge slower than Si in H₂O₂.", "In our oxidations by peroxides, ωB97M-V is on average 14 kJ/mol (about 12% of the barrier) above CCSD(T) at 100 highest saddles whose O–O is over 1.7 Å, by up to 49, but on average level with it at 292 shorter ones. So a barrier with a long O–O is probably too high, and its choice between two mechanisms with unlike O–O lengths is unreliable.", "The products' complex is the lowest oxidised form that was found, which may lie further steps beyond the last saddle."], "members": [{"member": "SiH₃–SiH₃", "ωB97M-V": 135.2, "PBE0-D3(BJ)": 130.7, "r²SCAN-D4": 113.5, "LC-ωPBE-D3(BJ)": 150.0, "CCSD(T)": 145.1, "ωB97M-V in C-PCM": 143.9}, {"member": "Si(OH)₃–SiH₃", "ωB97M-V": 107.7, "PBE0-D3(BJ)": 106.1, "LC-ωPBE-D3(BJ)": 117.3, "CCSD(T)": 115.7, "ωB97M-V in C-PCM": 111.7}]}, {"quantity": "the free energy of the whole reaction with the neutral reagent, between separate molecules with no explicit water at 25 °C, in kJ/mol", "methods_and_checks": ["Each cluster is a free molecule, whose name gives the bond that breaks after a dash, or as atoms 1 and 2 of its SMILES, and one step's rate isn't a film's etch rate. The functionals' values are def2-TZVPD single points by PySCF 2.15.1, in SMD water unless another continuum is named, on B3LYP-D4's structures, which a learned potential proposed, and with B3LYP-D4's vibrations. Any CCSD(T) is Psi4 1.11's DLPNO, with MP2's correction to the basis limit and ωB97M-V's solvation. The separate reactants are the cluster alone, and the etchant with its waters, each at 1 mol/L but for water, which is pure.", "Against eight measured equilibria, ωB97M-V's net reactions are 28 kJ/mol (109%) too favourable for the four in which HF replaces a borate's OH, and 6 (47%) off on average for the rest."], "members": [{"member": "SiH₃–SiH₃", "ωB97M-V": -502.7, "PBE0-D3(BJ)": -475.6, "r²SCAN-D4": -489.2, "LC-ωPBE-D3(BJ)": -490.9, "CCSD(T)": -512.1, "ωB97M-V in C-PCM": -504.9}, {"member": "Si(OH)₃–SiH₃", "ωB97M-V": -546.9, "PBE0-D3(BJ)": -521.1, "r²SCAN-D4": -536.5, "LC-ωPBE-D3(BJ)": -535.5, "CCSD(T)": -557.8, "ωB97M-V in C-PCM": -549.1}], "agreement": {"margin": 4.0, "all methods": {"on_each_member's_sign": {"agree": 2, "disagree": 0}, "on_each_pair's_order": {"agree": 1, "disagree": 0}}, "PBE0-D3(BJ) against ωB97M-V": {"on_each_member's_sign": {"agree": 2, "disagree": 0}, "on_each_pair's_order": {"agree": 1, "disagree": 0}, "mean_difference": 26.4, "mean_absolute_difference_as_percent_of_the_mean_size": 5.0, "mean_absolute_difference_in_changes_between_members_as_percent_of_their_mean_size": 2.9}, "r²SCAN-D4 against ωB97M-V": {"on_each_member's_sign": {"agree": 2, "disagree": 0}, "on_each_pair's_order": {"agree": 1, "disagree": 0}, "mean_difference": 11.9, "mean_absolute_difference_as_percent_of_the_mean_size": 2.3, "mean_absolute_difference_in_changes_between_members_as_percent_of_their_mean_size": 7.0}, "LC-ωPBE-D3(BJ) against ωB97M-V": {"on_each_member's_sign": {"agree": 2, "disagree": 0}, "on_each_pair's_order": {"agree": 1, "disagree": 0}, "mean_difference": 11.6, "mean_absolute_difference_as_percent_of_the_mean_size": 2.2, "mean_absolute_difference_in_changes_between_members_as_percent_of_their_mean_size": 0.9}, "CCSD(T) against ωB97M-V": {"on_each_member's_sign": {"agree": 2, "disagree": 0}, "on_each_pair's_order": {"agree": 1, "disagree": 0}, "mean_difference": -10.2, "mean_absolute_difference_as_percent_of_the_mean_size": 1.9, "mean_absolute_difference_in_changes_between_members_as_percent_of_their_mean_size": 3.4}, "ωB97M-V in C-PCM against ωB97M-V": {"on_each_member's_sign": {"agree": 2, "disagree": 0}, "on_each_pair's_order": {"agree": 1, "disagree": 0}, "mean_difference": -2.2, "mean_absolute_difference_as_percent_of_the_mean_size": 0.4, "mean_absolute_difference_in_changes_between_members_as_percent_of_their_mean_size": 0.0}}}]}